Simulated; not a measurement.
{"formula": "CsSmMnBr6", "space_group": "P312", "property": "band gap", "method": {"name": "HSE06, without phonons or spin–orbit coupling", "program": "our DFT code", "known_error": "We have no test on such salts of divalent manganese, and in our tests on ten ionic halides without moments, to which it gave 4 to 6 eV, HSE06 was 1.1 to 2.6 eV narrower than the measured band gap."}, "notes": ["The least direct gap is taken within one spin.", "HSE06's band edges were sought on its k-mesh, at points where the ground state's bands lie at or near their edges, and where its own levels pointed to a narrower gap. So a place that symmetry doesn't fix is usually taken from those bands, and is only rough.", "Real 4f levels can lie within the gap, and absorb light below it.", "Excitations within a partly filled d shell can absorb light far below this gap.", "Coordinates of k are in the reciprocal axes of the conventional cell.", "The remaining notes are on the crystal's structure and ground state.", "Sm is calculated as trivalent, with its 4f electrons held in the core, so their moment and levels are left out. Its PAW file is pslibrary's, regenerated with an added f projector that was set by agreement with VASP.", "Sm's empty 4f level may really lie below the conduction band, and narrow the gap.", "r²SCAN+U+rVV10 can choose the wrong magnetic order, or give one to a crystal that really has none."], "caution": "The crystal's structure or ground state is in some doubt; see the notes after the results.", "structure": {"cell": {"a": 7.162, "c": 7.947}, "sites": [["Cs", "1a", 0, 0, 0], ["Sm", "1d", "1/3", "2/3", 0.5], ["Mn", "1f", "2/3", "1/3", 0.5], ["Br", "6l", 0.3793, 0.0157, 0.2977]], "relaxed_in": "r²SCAN+U+rVV10 (U = 1.7 eV on Mn)", "starting_structure": "a calculated one from the Alexandria database"}, "values": {"band_gap_eV": 4.7, "gap_type": "indirect, but nearly direct", "valence_top_at": "near k = (0, 0, 0.17)", "conduction_bottom_at": "Γ", "least_direct_gap_eV": 4.72, "least_direct_gap_at": "Γ", "sizes_of_the_largest_moments_within_atomic_spheres_μB": {"Mn": 4.57}}, "ground_state": {"method": "r²SCAN+U+rVV10", "program": "our DFT code", "energy_above_hull_meV_per_atom": 62, "band_gap_eV": 3.97, "magnetic_order_without_4f_moments": "ferromagnetic", "kind_of_order_is_decided_in_this_method": false}, "notes_on_the_results": {"notes": ["At their nearest, the two edges' k-points lie 0.13 Å⁻¹ apart.", "Both edges belong to the majority spin.", "The remaining notes are on the crystal's structure and ground state.", "The magnetic order is undecided, since the lowest states are too close to rank with confidence. The spins lie 7.2 Å or more apart and hardly couple, so they would be paramagnetic at all but the lowest temperatures.", "The gap depends on the order: in r²SCAN+U+rVV10 and on the same k-points, another state, with opposed spins and no net moment, has a gap that is 0.16 eV wider."]}, "run_times": {"this_property": ["Our DFT code, HSE06 single point with band energies (9 atoms, 3×3×3 k-mesh, bands at 8 k-points, spin-polarised): 4.8 min on 16 vCPUs (Intel Xeon)."]}}